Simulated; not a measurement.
{"series": "The residual resistivity of Ir (fcc) with As on sites of Ir", "what_changes": "their number", "about": "These values are gathered from the members' own records, and the series may have further members that aren't given here. A pair of members is compared in the methods that have both. The methods disagree on it if two put it in opposite orders, each by more than any stated margin, and it's otherwise too close to tell if one is within that margin. Signs are counted likewise. A percentage is null where the mean size is within the margin. Agreement between methods doesn't show that they're right.", "quantities": [{"quantity": "the residual resistivity, in µΩ·cm", "methods_and_checks": ["The Kubo–Greenwood formula on plane-wave DFT in VASP, with our own extrapolation from an added scattering rate η to none, in three random supercells of about 200 sites, with their atoms at rest after relaxations by a learned potential and then PBEsol. The cells' scatter leaves a value unsure by several per cent or more, in all the methods alike, so close members' order is unsure. We didn't calculate whether a crystal would hold so much disorder. We compared about 680 of our results with about 3 defects for each 100 sites, in PBEsol, with the dilute limit by another method and program, which they needn't match exactly. In hosts with ample carriers, about 530 defects with no spin gave a median of 0.99 times that limit, with four fifths between 0.78 and 1.22 times, and all between 0.3 and 2.5. Another 70 weak scatterers, whose limit is under 5 µΩ·cm, gave 0.8 to 2.3 times, and 34 that were run with spin 0.2 to 1.9. In semimetals and other hosts with few carriers, 46 gave 0.1 to 3.3 times. That leaves out the cases that we call unresolved and ten whose guests lay in another place, and no larger amount was compared. The functionals share these errors, so their spread is no bound on them. This method narrowly passed its lab check on crystals. r²SCAN (or PBEsol, for three with moments) was off by a factor of 1.32 on average, where our limit for passing is 1.35, against the measured residual resistivities of 21 crystals with 2 to 26% of vacancies or solutes. It gave 0.6 to 1.3 times the measured value, but 3.5 times for one nitride whose perfect crystal is unstable. It put in the right order all ten pairs that differ only in amount, and whose measured values differ by over 20%. None had interstitials or exchanged atoms, and none was of NiAl, TiN, Ru, Mo, Rh or Ir."], "members": [{"member": "2.9 for each 100 of all its sites", "note": "Spin–orbit coupling, which these values lack, raised the resistivity of a lone defect of their sort by 16% in our other runs.", "r²SCAN": 14.4, "PBEsol": 14.5, "LDA": 14.4}, {"member": "12.0 for each 100 of all its sites", "note": "Spin–orbit coupling, which these values lack, raised the resistivity of a lone defect of their sort by 16% in our other runs.", "r²SCAN": 54.3, "PBEsol": 52.3, "LDA": 51.7}], "agreement": {"margin": 2.0, "all methods": {"on_each_member's_sign": {"agree": 2, "disagree": 0}, "on_each_pair's_order": {"agree": 1, "disagree": 0}}, "PBEsol against r²SCAN": {"on_each_member's_sign": {"agree": 2, "disagree": 0}, "on_each_pair's_order": {"agree": 1, "disagree": 0}, "mean_difference": -0.95, "mean_absolute_difference_as_percent_of_the_mean_size": 3.1, "mean_absolute_difference_in_changes_between_members_as_percent_of_their_mean_size": 5.3}, "LDA against r²SCAN": {"on_each_member's_sign": {"agree": 2, "disagree": 0}, "on_each_pair's_order": {"agree": 1, "disagree": 0}, "mean_difference": -1.3, "mean_absolute_difference_as_percent_of_the_mean_size": 3.8, "mean_absolute_difference_in_changes_between_members_as_percent_of_their_mean_size": 6.5}}}]}